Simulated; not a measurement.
{"material": "amorphous SiO₂/largely crystalline HfO₂ with an oxide layer of 75% Ca and 25% Sc", "family": "dipole layers between amorphous silica and largely crystalline hafnia", "design": {"dopant": "Ca", "codopant": "Sc", "share": 25}, "added_cations_1e14_per_cm2": {"Ca": 5.44, "Sc": 1.81}, "method": "Learned potentials made this structure. NEP89 quenched the two films, and PET-MAD relaxed them, and then, with every mass set to 25 u, melted the middle of the stack at 5000 K, held it at 3200 K for 4.5 ps, cooled it to 1400 K in 9 ps and then to 100 K, and relaxed it. r²SCAN at 500 eV (PAW, Γ point, dipole correction) then relaxed it for up to 12 steps, towards 0.12 eV/Å. Atoms tagged 0 stayed where the potentials put them, and those tagged 2 moved as one body. The undoped stacks' and crystalline oxides' values were calculated beforehand in the DFT code, with the same PAW files. A threshold shift is the vacuum step of a blank, which is the same stack with a layer of HfO₂, less this stack's.", "check_against_measurements": "This method missed its check: for six elements, differences between mean shifts were 0.32 V off, where 0.25 was allowed and predicting no change gives 0.44. That supports a large change's direction, and not its size. The other quantities are unchecked. No measured shift was compared for Ca. Measured with Sc alone, in other stacks: −0.05 V for a whole film of its oxide, with fixed charge taken out (Adachi et al., ECS Transactions 11(4), 157, 2007).", "limits": "There is no silicon channel, gate metal or fixed charge, and the layer was put at the interface by hand. The potentials have no explicit long-range electrostatics. PET-MAD's energies favour large dipoles more than r²SCAN's do, so it probably exaggerates differences between layers. The slab's free faces can set its gap. The melt's height is fixed by an assumed volume for each oxide, which the added thickness mostly repeats.", "note": "This is one small glass. Its step scatters from glass to glass by 0.6 to 1.2 V, depending on the layer, so only the mean of many is a prediction. A state's shares are as the DFT code divides it among the atoms, and another division would give other shares.", "zero_of_the_shifts": "The blank only adds HfO₂ to HfO₂, which should shift nothing, yet its vacuum step lies 0.26 ± 0.05 V from that of the stack with no layer, for an unknown cause. So the zero of these shifts is unsure by about that much, and those from the blank were mostly more negative than the measured ones.", "threshold_shift_of_all_cells_V": {"mean": -0.64, "standard_error": 0.078, "cells": 128, "mean_from_the_stack_with_no_layer": -0.376}, "r2SCAN": {"vacuum_step_hafnia_less_silica_eV": 0.425, "slab_gap_eV": 3.638, "highest_filled_state_shares": {"Si": 0.0, "O": 0.95, "Hf": 0.05, "Ca": 0.0, "Sc": 0.0}, "lowest_empty_state_shares": {"Si": 0.19, "O": 0.67, "Hf": 0.03, "Ca": 0.06, "Sc": 0.05}, "threshold_shift_V": -2.278, "largest_force_left_eV_per_angstrom": 0.267, "dopants": {"Ca": {"effective_coordination_number": 4.79, "oxygen_bond_angstrom": 2.3, "share_of_its_oxygens_on_Si": 0.31, "share_of_its_oxygens_on_Hf": 0.79}, "Sc": {"effective_coordination_number": 4.34, "oxygen_bond_angstrom": 2.035, "share_of_its_oxygens_on_Si": 0.44, "share_of_its_oxygens_on_Hf": 0.78}}, "Si_O_Si_bridges": 43, "oxygens_on_one_Si": 11, "O_O_bonds": 0}, "structure_from_the_learned_potentials": {"cell_angstrom": [10.5, 10.5, 28.0], "elements": "Si Si Si O O O O O Si O O O O O O O O O Si O Si O O O Si O O O O O Si O Si O O Si Si O Si Si Si O O O Si O O O Si O O Si O Si Si O O O O O O O O Si O O O Si Si O Si Si Hf O O Hf Hf O Hf O O O O O O Hf O Hf O Hf Hf O O Hf Hf O O O O Hf O O Hf O O O O Hf Hf Hf O Hf O O O O O Hf O O O O O Hf O Hf Hf O Hf O O O Hf O Hf O O O O O Hf O O O Ca Ca O Ca Ca Ca Sc O O O O O O O O Sc Ca", "tags": "10100011001001011011010010101011010110001111011001101101000110010101100012212221222112122222121212221112112111221111212111212122111122222121112111111111111111111", "positions_angstrom": [[4.734, 8.497, 11.204], [5.356, 6.507, 5.636], [5.534, 1.653, 9.0], [4.18, 5.397, 5.474], [1.628, 4.806, 5.403], [1.114, 8.47, 7.57], [4.621, 2.472, 10.045], [5.628, 3.922, 11.905], [8.049, 5.33, 5.847], [6.78, 2.412, 8.3], [7.503, 2.033, 11.907], [6.089, 2.103, 5.783], [2.906, 4.525, 7.699], [5.155, 0.126, 15.707], [0.042, 10.028, 5.771], [0.055, 4.545, 11.625], [4.107, 7.412, 12.223], [6.75, 5.894, 5.042], [2.978, 5.57, 8.921], [5.921, 9.263, 12.058], [1.043, 8.726, 5.977], [5.3, 8.011, 9.69], [2.514, 9.02, 5.418], [9.442, 9.755, 8.104], [0.281, 1.613, 9.332], [4.476, 9.098, 7.322], [3.034, 3.85, 11.819], [7.927, 3.803, 6.356], [7.723, 10.029, 14.21], [8.487, 1.21, 6.552], [0.306, 4.551, 10.059], [1.441, 0.782, 10.132], [0.017, 8.71, 8.727], [0.624, 6.689, 13.139], [3.513, 2.834, 5.762], [2.14, 9.939, 13.795], [7.866, 0.85, 10.778], [0.571, 7.324, 5.317], [4.574, 1.642, 6.135], [4.758, 7.742, 8.156], [6.446, 2.917, 12.863], [9.272, 1.376, 10.017], [6.502, 0.615, 9.884], [7.376, 3.777, 13.865], [0.358, 5.767, 5.756], [0.736, 3.13, 9.495], [0.845, 8.88, 10.088], [5.62, 6.753, 7.218], [9.351, 6.058, 8.282], [1.559, 5.584, 9.767], [9.332, 4.943, 9.434], [4.083, 9.208, 5.741], [4.199, 5.084, 9.878], [1.955, 9.888, 10.796], [9.804, 0.37, 6.975], [9.59, 7.433, 9.128], [4.896, 7.964, 5.016], [0.142, 5.61, 7.377], [4.504, 1.344, 7.74], [8.312, 10.018, 11.602], [5.541, 2.019, 13.9], [0.369, 1.413, 7.679], [4.37, 0.25, 5.317], [4.34, 3.828, 10.908], [9.456, 5.36, 5.021], [3.519, 9.563, 10.664], [3.315, 7.041, 8.322], [4.364, 1.071, 14.654], [7.391, 9.176, 12.831], [8.207, 6.273, 7.168], [3.06, 4.377, 6.075], [7.349, 2.369, 6.764], [7.871, 5.371, 18.446], [9.87, 5.206, 22.927], [6.373, 8.013, 22.983], [9.387, 7.873, 17.193], [1.124, 9.164, 22.552], [9.872, 10.456, 22.928], [8.121, 3.914, 22.556], [6.249, 1.336, 19.332], [1.122, 7.694, 21.161], [1.12, 5.17, 20.969], [2.871, 5.206, 22.923], [9.572, 2.01, 14.843], [8.196, 9.548, 16.848], [2.872, 1.33, 21.453], [2.924, 1.557, 19.233], [8.124, 9.163, 22.556], [6.369, 2.764, 22.984], [6.371, 1.327, 21.458], [1.121, 3.914, 22.551], [8.119, 2.443, 21.17], [3.898, 4.644, 18.314], [2.873, 6.58, 21.453], [8.138, 2.201, 18.808], [4.63, 10.42, 20.971], [6.291, 6.398, 19.297], [2.873, 8.016, 22.978], [4.627, 5.17, 20.971], [4.622, 3.914, 22.554], [1.511, 3.62, 16.783], [7.383, 4.562, 16.62], [1.339, 7.93, 18.905], [8.123, 7.693, 21.167], [4.493, 6.331, 16.24], [9.784, 6.614, 18.971], [8.121, 5.167, 20.973], [0.929, 7.112, 15.119], [1.738, 4.988, 12.846], [1.093, 0.495, 18.701], [4.624, 7.694, 21.165], [9.87, 1.328, 21.456], [2.934, 6.79, 19.364], [9.883, 1.351, 19.394], [0.449, 0.901, 16.873], [2.638, 5.784, 14.475], [8.121, 10.418, 20.974], [6.364, 9.027, 16.176], [6.371, 5.204, 22.93], [10.378, 9.245, 18.497], [9.243, 3.871, 18.605], [0.956, 3.612, 13.91], [1.12, 10.419, 20.969], [9.373, 0.171, 15.601], [9.875, 8.016, 22.979], [4.623, 6.617, 18.205], [4.626, 9.164, 22.554], [1.12, 2.443, 21.162], [1.123, 2.286, 15.448], [10.3, 8.814, 15.511], [5.192, 8.551, 17.688], [6.709, 3.782, 19.101], [6.373, 6.578, 21.457], [4.622, 2.445, 21.164], [9.871, 6.579, 21.455], [6.372, 10.454, 22.932], [2.873, 10.457, 22.922], [9.712, 6.338, 15.738], [2.87, 2.766, 22.977], [3.205, 2.06, 15.2], [4.876, 3.06, 18.9], [2.458, 9.482, 18.561], [9.872, 2.766, 22.981], [8.074, 7.723, 12.856], [4.523, 10.36, 18.724], [3.587, 4.234, 16.126], [1.484, 9.595, 12.313], [9.944, 7.905, 11.798], [0.85, 4.652, 18.594], [7.622, 6.104, 14.916], [6.929, 2.851, 15.898], [7.56, 7.114, 17.085], [1.034, 0.397, 14.413], [5.227, 2.695, 16.977], [1.272, 7.046, 17.158], [8.046, 1.585, 16.918], [2.477, 8.551, 14.59], [6.0, 7.848, 14.66], [3.592, 0.146, 13.539], [4.11, 7.26, 14.359], [9.449, 3.102, 13.009]]}, "structure_after_r2SCAN": {"cell_angstrom": [10.5, 10.5, 28.0], "elements": "Si Si Si O O O O O Si O O O O O O O O O Si O Si O O O Si O O O O O Si O Si O O Si Si O Si Si Si O O O Si O O O Si O O Si O Si Si O O O O O O O O Si O O O Si Si O Si Si Hf O O Hf Hf O Hf O O O O O O Hf O Hf O Hf Hf O O Hf Hf O O O O Hf O O Hf O O O O Hf Hf Hf O Hf O O O O O Hf O O O O O Hf O Hf Hf O Hf O O O Hf O Hf O O O O O Hf O O O Ca Ca O Ca Ca Ca Sc O O O O O O O O Sc Ca", "tags": "10100011001001011011010010101011010110001111011001101101000110010101100012212221222112122222121212221112112111221111212111212122111122222121112111111111111111111", "positions_angstrom": [[4.732, 8.523, 11.114], [5.356, 6.507, 5.636], [5.533, 1.658, 9.012], [4.18, 5.397, 5.474], [1.628, 4.806, 5.403], [1.114, 8.47, 7.57], [4.612, 2.491, 10.042], [5.625, 4.026, 11.836], [8.049, 5.33, 5.847], [6.78, 2.412, 8.3], [7.514, 2.139, 11.815], [6.089, 2.103, 5.783], [2.906, 4.525, 7.699], [5.191, 0.345, 15.688], [0.042, 10.028, 5.771], [0.05, 4.726, 11.577], [4.066, 7.436, 12.106], [6.75, 5.894, 5.042], [2.983, 5.576, 8.908], [5.887, 9.306, 11.942], [1.043, 8.726, 5.977], [5.343, 8.001, 9.647], [2.514, 9.02, 5.418], [9.442, 9.755, 8.104], [0.273, 1.633, 9.328], [4.476, 9.098, 7.322], [3.009, 3.943, 11.774], [7.927, 3.803, 6.356], [7.713, 10.127, 14.244], [8.487, 1.21, 6.552], [0.295, 4.6, 10.028], [1.488, 0.816, 10.047], [0.017, 8.71, 8.727], [0.631, 6.914, 13.036], [3.513, 2.834, 5.762], [2.259, 10.137, 13.709], [7.858, 0.841, 10.808], [0.571, 7.324, 5.317], [4.574, 1.642, 6.135], [4.758, 7.742, 8.156], [6.5, 3.049, 12.762], [9.282, 1.35, 10.01], [6.498, 0.626, 9.883], [7.436, 3.954, 13.714], [0.358, 5.767, 5.756], [0.716, 3.148, 9.534], [0.834, 8.919, 10.088], [5.62, 6.753, 7.218], [9.351, 6.058, 8.282], [1.561, 5.61, 9.72], [9.311, 4.905, 9.379], [4.083, 9.208, 5.741], [4.225, 5.103, 9.828], [1.99, 9.93, 10.714], [9.804, 0.37, 6.975], [9.602, 7.43, 9.103], [4.896, 7.964, 5.016], [0.142, 5.61, 7.377], [4.504, 1.344, 7.74], [8.258, 10.065, 11.684], [5.637, 2.175, 13.841], [0.369, 1.413, 7.679], [4.37, 0.25, 5.317], [4.324, 3.867, 10.88], [9.456, 5.36, 5.021], [3.535, 9.569, 10.519], [3.315, 7.041, 8.322], [4.438, 1.263, 14.593], [7.139, 9.074, 13.042], [8.207, 6.273, 7.168], [3.06, 4.377, 6.075], [7.349, 2.369, 6.764], [7.951, 5.592, 18.254], [9.951, 5.481, 22.696], [6.455, 8.288, 22.751], [9.419, 8.143, 17.088], [1.205, 9.439, 22.32], [9.953, 10.731, 22.697], [8.202, 4.189, 22.325], [6.318, 1.619, 19.104], [1.203, 7.97, 20.93], [1.202, 5.445, 20.738], [2.952, 5.482, 22.692], [9.636, 2.16, 14.642], [8.228, 9.855, 16.873], [2.953, 1.606, 21.222], [3.006, 1.872, 19.01], [8.205, 9.438, 22.325], [6.45, 3.039, 22.752], [6.452, 1.602, 21.227], [1.202, 4.19, 22.32], [8.201, 2.718, 20.938], [3.991, 4.94, 18.079], [2.954, 6.856, 21.222], [8.203, 2.452, 18.628], [4.711, 10.695, 20.739], [6.395, 6.691, 19.055], [2.954, 8.292, 22.747], [4.708, 5.446, 20.74], [4.703, 4.189, 22.322], [1.6, 3.814, 16.638], [7.411, 4.816, 16.443], [1.484, 8.259, 18.71], [8.204, 7.968, 20.936], [4.703, 6.592, 15.96], [9.759, 6.867, 18.771], [8.202, 5.442, 20.742], [0.94, 7.313, 15.014], [1.752, 5.224, 12.735], [1.184, 0.804, 18.511], [4.706, 7.97, 20.934], [9.951, 1.603, 21.225], [3.069, 7.106, 19.138], [9.961, 1.629, 19.171], [0.485, 1.143, 16.696], [2.646, 6.004, 14.378], [8.202, 10.693, 20.742], [6.499, 9.213, 16.065], [6.452, 5.48, 22.699], [10.476, 9.512, 18.33], [9.314, 4.118, 18.388], [0.947, 3.884, 13.82], [1.201, 10.695, 20.738], [9.374, 0.42, 15.536], [9.956, 8.291, 22.748], [4.739, 6.878, 17.989], [4.707, 9.439, 22.323], [1.201, 2.718, 20.931], [1.186, 2.501, 15.279], [10.295, 9.03, 15.373], [5.234, 8.803, 17.522], [6.781, 4.045, 18.921], [6.454, 6.853, 21.226], [4.704, 2.72, 20.932], [9.952, 6.854, 21.224], [6.454, 10.729, 22.701], [2.954, 10.732, 22.69], [9.771, 6.52, 15.702], [2.951, 3.042, 22.746], [3.27, 2.292, 15.028], [4.926, 3.353, 18.736], [2.554, 9.806, 18.295], [9.953, 3.041, 22.749], [8.056, 7.746, 12.876], [4.622, 10.685, 18.435], [3.646, 4.465, 15.944], [1.584, 9.734, 12.253], [9.894, 8.365, 11.966], [0.894, 4.942, 18.366], [7.732, 6.272, 14.728], [6.943, 3.093, 15.739], [7.556, 7.445, 16.741], [1.176, 0.624, 14.286], [5.26, 2.948, 16.81], [1.354, 7.288, 17.024], [8.114, 1.865, 16.723], [2.531, 8.749, 14.52], [6.046, 8.296, 14.274], [3.729, 0.3, 13.46], [4.126, 7.464, 14.22], [9.475, 3.247, 12.851]]}, "run_times": ["melt and quench of 2 cells with the learned potential PET-MAD, 64 runs (161 atoms): 2,062 to 7,058 s each on 4 vCPUs (AMD EPYC, Intel Xeon).", "r²SCAN relaxation, 128 runs (161 atoms): 92 to 856 s each on 16 vCPUs (AMD EPYC, Intel Xeon).", "HSE06 single point, 4 runs (161 atoms): 427 to 442 s each on 16 vCPUs (AMD EPYC)."]}